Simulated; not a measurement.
{"formula": "C", "crystal": "diamond", "space_group": "Fd-3m", "property": "how much a point defect lowers the lattice thermal conductivity", "of": {"defect": "Fe between the atoms", "charge": 0, "unpaired_electrons": 2, "masses_amu": {"Fe": 55.8}, "1e20_per_cm3_as_percent_of_the_atoms": 0.056}, "series": ["Defects between the atoms in diamond, at a charge of 0, as scatterers of heat", "Fe between the atoms in diamond, at each charge, as a scatterer of heat", "Fe between the atoms in different crystals, at a charge of 0, as a scatterer of heat"], "method": {"programs": "VASP 6.6.1 for the forces, phono3py 4.13 for three-phonon scattering and the Boltzmann equation, FourPhonon 1.3 for four-phonon scattering, and our own scripts for the sum over the three lowest branches, isotope scattering (by Tamura's formula), relaxations, force constants and T-matrix", "steps": ["The defect's spin and starting structure were taken from a separate search of ours in VASP, among several structures. By that search's energies in r²SCAN, set against HSE06's band edges, this is its stable charge for Fermi levels from 1.7 to 3.52 eV above the valence-band top, in a gap of 5.3 eV.", "It was relaxed in r²SCAN in supercells of 64 and 216 sites, and from r²SCAN's structure in HSE06 and in PBEsol in 64, each at that method's own lattice constants, with its spin held. Since one k-point can distort a defect in the small supercell, r²SCAN relaxed it there with 4 symmetric ones, and the force that one alone then leaves was taken out of the other two methods' relaxations. Its distances and stretching constants are given for the large supercell in r²SCAN, and for the small one in the other two. ", "In each of those, force constants were calculated for the guest and its first neighbours, and for any far-moved or spin-bearing atoms and their neighbours, by moves of ±0.02 Å, with symmetry used for equivalent atoms. HSE06 and PBEsol take the change from the small supercell to the large one from r²SCAN. Further out, to about 7 Å, the change in the force constants comes from the defect's strain and the pure crystal's third-order constants.", "Each phonon's rate of scattering is the T-matrix's, which holds to all orders for one defect in an endless crystal (after Mingo and others, 2010). It's averaged over the defect's orientations, multiplied by the concentration, and added to the phonon's other rates. A rate that is given for a frequency is a weighted mean over the phonons within about 12% of it, each scaled to it as the fourth power (or within about 20% and as the square, for the pure crystal's). So near a sharp resonance it can be far from the rate at that very frequency. Mass and bonds interfere, so their separate parts don't add up to the whole. A resonance here is a frequency at which one scattering channel's phase shift rises through an odd multiple of π/2, where that channel scatters as strongly as it can. It may be sharp or very broad, and is counted only if the shift goes on by at least 0.1π before it falls back. The shifts are found with the crystal's spectrum smoothed over about 0.2% of its highest frequency, so a resonance that needs a sharper feature of that spectrum, such as a flat band's edge, isn't counted. In 200 tests on coarser grids of frequencies and wavevectors, 96% gave the same result within 3%. In the others the lowest resonance moved by up to 60%, or was found on only one grid.", "The pure crystal was relaxed in each method, at 0 K and with no thermal expansion. HSE06's was relaxed in r²SCAN with the hybrid's change in the forces and stress added, as found in a supercell of 64 atoms.", "Its harmonic force constants come from moving each atom by ±0.02 Å, in r²SCAN in a supercell of 216 atoms. HSE06's and PBEsol's are those, plus the method's own difference from r²SCAN in 64 atoms. Each supercell has one k-point, away from Γ, and a cutoff of 420 eV.", "Its third- and fourth-order constants were fitted to the forces in small, randomly shaken supercells, in r²SCAN and in PBEsol. HSE06 has no fit of its own. It takes r²SCAN's, with the third order multiplied by 1.06, the ratio of the two methods' cubic forces in one shaken supercell.", "The conductivity is the lattice's alone, with three-phonon, four-phonon and natural isotope scattering, and is a mean over directions unless one is named. Relaxation times were summed over a mesh of 29,791 wavevectors, except in the three lowest branches, which our own script summed over 6,000 distinct ones that crowd towards Γ. There the three- and four-phonon rates are interpolated, with the three-phonon ones near Γ calculated on meshes two and four times as fine. For longer waves than were calculated, both are taken to fall as the square of the frequency. What the full solution of the Boltzmann equation adds to the relaxation times' result was taken from a mesh of 9,261 wavevectors, and the tunnelling between branches was added."], "known_error": "This method missed our pass mark against measurements at 300 K. For 11 impurities that give few free carriers, r²SCAN's added thermal resistivity is typically off by a factor of 1.6, either way, where the mark was 1.5. The worst three are off by 2.5 to 3, and the conductivity itself typically by 22%. Of 21 pairs of their samples that differ clearly, 15 are in the right order. A twelfth impurity gave no result. No interstitial is in that check. The change in the force constants is cut off beyond the nearest atoms, in every method alike. Against r²SCAN's own forces for a frozen sound wave, on ten dopants, that put the bonds' part of the scattering off by about 10% in the middle of the acoustic band, and by a typical factor of 1.5 (2.7 at worst) at the lowest frequencies tested, either way. Against published calculations of 12 defects, r²SCAN's added resistivity is within 40% for nine. For three shallow dopants it's about two to four times smaller than theirs, which we haven't explained."}, "results": {"r²SCAN": {"mean_conductivity_at_300_K_W_per_m_K": {"pure": 2250, "1e17 per cm³": 2220, "1e18 per cm³": 2000, "1e19 per cm³": 1150, "1e20 per cm³": 371, "1e21 per cm³": 115}, "defects_per_cm3_that_lower_it_by": {"a tenth": 8.6e+17, "half": 1.1e+19}, "with_1e20_defects_per_cm3": {"fall_at_300_K_percent": 84, "added_thermal_resistivity_at_300_K_m_K_per_kW": 2.3, "conductivity_at_300_K_with_part_of_the_scattering_W_per_m_K": {"the change of the bonds alone, as if the guest had no mass": 476}, "other_conductivities_W_per_m_K": {"at 200 K": {"pure": 4770, "with_defects": 642}, "at 400 K": {"pure": 1540, "with_defects": 315}, "at 600 K": {"pure": 964, "with_defects": 285}, "with boundaries that limit free paths to 20 nm, at 300 K": {"pure": 77.9, "with_defects": 53.7}, "with boundaries that limit free paths to 100 nm, at 300 K": {"pure": 314, "with_defects": 116}, "with boundaries that limit free paths to 1000 nm, at 300 K": {"pure": 1220, "with_defects": 186}}, "below_which_half_of_the_heat_is_carried_by_relaxation_times_at_300_K": {"frequency_THz": {"pure": 14}, "free_path_nm": {"pure": 500}}, "mean_scattering_rates_of_phonons_at_300_K_per_ns": {"4 THz": {"by_the_defects": 3.6, "by_their_bonds_alone": 1.8, "in_the_pure_crystal": 4.3}, "6 THz": {"by_the_defects": 45, "by_their_bonds_alone": 12, "in_the_pure_crystal": 8.7}, "8 THz": {"by_the_defects": 500, "by_their_bonds_alone": 55, "in_the_pure_crystal": 13}, "12 THz": {"by_the_defects": 180, "by_their_bonds_alone": 250, "in_the_pure_crystal": 19}, "16 THz": {"by_the_defects": 220, "by_their_bonds_alone": 220, "in_the_pure_crystal": 21}, "24 THz": {"by_the_defects": 210, "by_their_bonds_alone": 200, "in_the_pure_crystal": 40}}}, "lowest_resonance": {"frequency_THz": 7.4}, "the_guest's_neighbours": [{"to": "1 C", "distance_Å": 1.73, "stretching_constant_eV_per_Å2": 29.3}, {"to": "2 C", "distance_Å": 1.79, "stretching_constant_eV_per_Å2": 22.1}, {"to": "3 C", "distance_Å": 1.84, "stretching_constant_eV_per_Å2": 17.2}, {"to": "1 C", "distance_Å": 1.85, "stretching_constant_eV_per_Å2": 16.8}, {"to": "1 C", "distance_Å": 2.02, "stretching_constant_eV_per_Å2": 9.0}, {"to": "2 C", "distance_Å": 2.04, "stretching_constant_eV_per_Å2": 8.4}], "principal_stiffnesses_against_moving_that_atom_alone_eV_per_Å2": {"Fe": [39.9, 48.2, 69.8]}}, "HSE06": {"mean_conductivity_at_300_K_W_per_m_K": {"pure": 2510, "1e17 per cm³": 2480, "1e18 per cm³": 2210, "1e19 per cm³": 1240, "1e20 per cm³": 382, "1e21 per cm³": 113}, "defects_per_cm3_that_lower_it_by": {"a tenth": 8e+17, "half": 9.7e+18}, "with_1e20_defects_per_cm3": {"fall_at_300_K_percent": 85, "added_thermal_resistivity_at_300_K_m_K_per_kW": 2.2, "conductivity_at_300_K_with_part_of_the_scattering_W_per_m_K": {"the change of the bonds alone, as if the guest had no mass": 476}, "other_conductivities_W_per_m_K": {"at 200 K": {"pure": 5440, "with_defects": 627}, "at 400 K": {"pure": 1700, "with_defects": 333}, "at 600 K": {"pure": 1060, "with_defects": 310}, "with boundaries that limit free paths to 20 nm, at 300 K": {"pure": 79.3, "with_defects": 55.4}, "with boundaries that limit free paths to 100 nm, at 300 K": {"pure": 323, "with_defects": 122}, "with boundaries that limit free paths to 1000 nm, at 300 K": {"pure": 1300, "with_defects": 191}}, "below_which_half_of_the_heat_is_carried_by_relaxation_times_at_300_K": {"frequency_THz": {"pure": 14}, "free_path_nm": {"pure": 580}}, "mean_scattering_rates_of_phonons_at_300_K_per_ns": {"4 THz": {"by_the_defects": 5.3, "by_their_bonds_alone": 2.8, "in_the_pure_crystal": 3.3}, "6 THz": {"by_the_defects": 340, "by_their_bonds_alone": 22, "in_the_pure_crystal": 6.9}, "8 THz": {"by_the_defects": 470, "by_their_bonds_alone": 120, "in_the_pure_crystal": 11}, "12 THz": {"by_the_defects": 170, "by_their_bonds_alone": 220, "in_the_pure_crystal": 17}, "16 THz": {"by_the_defects": 210, "by_their_bonds_alone": 200, "in_the_pure_crystal": 19}, "24 THz": {"by_the_defects": 210, "by_their_bonds_alone": 190, "in_the_pure_crystal": 38}}}, "lowest_resonance": {"frequency_THz": 5.9}, "the_guest's_neighbours": [{"to": "1 C", "distance_Å": 1.71, "stretching_constant_eV_per_Å2": 31.2}, {"to": "2 C", "distance_Å": 1.76, "stretching_constant_eV_per_Å2": 25.0}, {"to": "1 C", "distance_Å": 1.81, "stretching_constant_eV_per_Å2": 19.5}, {"to": "3 C", "distance_Å": 1.84, "stretching_constant_eV_per_Å2": 18.1}, {"to": "3 C", "distance_Å": 2.0, "stretching_constant_eV_per_Å2": 10.1}], "principal_stiffnesses_against_moving_that_atom_alone_eV_per_Å2": {"Fe": [40.5, 50.1, 72.7]}}, "PBEsol": {"mean_conductivity_at_300_K_W_per_m_K": {"pure": 2220, "1e17 per cm³": 2190, "1e18 per cm³": 1980, "1e19 per cm³": 1160, "1e20 per cm³": 372, "1e21 per cm³": 114}, "defects_per_cm3_that_lower_it_by": {"a tenth": 8.8e+17, "half": 1.1e+19}, "with_1e20_defects_per_cm3": {"fall_at_300_K_percent": 83, "added_thermal_resistivity_at_300_K_m_K_per_kW": 2.2, "conductivity_at_300_K_with_part_of_the_scattering_W_per_m_K": {"the change of the bonds alone, as if the guest had no mass": 478}, "other_conductivities_W_per_m_K": {"at 200 K": {"pure": 4770, "with_defects": 641}, "at 400 K": {"pure": 1510, "with_defects": 318}, "at 600 K": {"pure": 934, "with_defects": 287}, "with boundaries that limit free paths to 20 nm, at 300 K": {"pure": 79.5, "with_defects": 55.0}, "with boundaries that limit free paths to 100 nm, at 300 K": {"pure": 319, "with_defects": 119}, "with boundaries that limit free paths to 1000 nm, at 300 K": {"pure": 1210, "with_defects": 190}}, "below_which_half_of_the_heat_is_carried_by_relaxation_times_at_300_K": {"frequency_THz": {"pure": 14}, "free_path_nm": {"pure": 490}}, "mean_scattering_rates_of_phonons_at_300_K_per_ns": {"4 THz": {"by_the_defects": 3.9, "by_their_bonds_alone": 1.9, "in_the_pure_crystal": 4.1}, "6 THz": {"by_the_defects": 54, "by_their_bonds_alone": 13, "in_the_pure_crystal": 8.2}, "8 THz": {"by_the_defects": 510, "by_their_bonds_alone": 66, "in_the_pure_crystal": 13}, "12 THz": {"by_the_defects": 170, "by_their_bonds_alone": 270, "in_the_pure_crystal": 19}, "16 THz": {"by_the_defects": 210, "by_their_bonds_alone": 210, "in_the_pure_crystal": 22}, "24 THz": {"by_the_defects": 200, "by_their_bonds_alone": 190, "in_the_pure_crystal": 42}}}, "lowest_resonance": {"frequency_THz": 7.2}, "the_guest's_neighbours": [{"to": "1 C", "distance_Å": 1.72, "stretching_constant_eV_per_Å2": 29.2}, {"to": "2 C", "distance_Å": 1.77, "stretching_constant_eV_per_Å2": 23.8}, {"to": "1 C", "distance_Å": 1.81, "stretching_constant_eV_per_Å2": 19.3}, {"to": "3 C", "distance_Å": 1.84, "stretching_constant_eV_per_Å2": 17.1}, {"to": "3 C", "distance_Å": 2.0, "stretching_constant_eV_per_Å2": 8.8}], "principal_stiffnesses_against_moving_that_atom_alone_eV_per_Å2": {"Fe": [40.9, 48.7, 68.1]}}}, "agreement": "At 300 K, 1e20 of these defects per cm³ lower the mean conductivity by 84% in r²SCAN, 85% in HSE06 and 83% in PBEsol. So the methods agree closely on the added resistivity, whose largest value is 1.02 times the smallest. The lowest resonance is at 7.4 THz in r²SCAN, 5.9 THz in HSE06 and 7.2 THz in PBEsol.", "structure": {"host": {"cell_in_Å": {"r²SCAN": {"a": 3.561}, "HSE06": {"a": 3.543}, "PBEsol": {"a": 3.555}}, "sites_in_r²SCAN": [["C", "8a", 0.125, 0.125, 0.125]], "origin_choice": 2, "starting_structure": "a measured one from the Crystallography Open Database"}, "the_guest's_place_in_r²SCAN_as_fractions_of_the_cell": [0.848, 0.337, 0.837], "nearby_atoms_in_r²SCAN_in_Å_from_the_guest_with_x_along_a_and_y_in_the_plane_of_a_and_b": [["Fe", 0.0, 0.0, 0.0], ["C", -0.78, -1.09, -1.09], ["C", 1.15, -0.64, 1.2], ["C", 1.15, 1.2, -0.64], ["C", -0.89, 1.14, 1.14], ["C", -0.01, -1.84, -0.09], ["C", -0.01, -0.09, -1.84], ["C", -1.81, 0.27, 0.27], ["C", 2.0, 0.2, 0.2], ["C", 0.12, 0.17, 2.03], ["C", 0.12, 2.03, 0.17]]}, "notes": {"on all the methods": ["These values are for this defect alone, spread at random, with no clusters or precipitates. The higher concentrations may be far more than the crystal can dissolve.", "Scattering by the defect's spin, or by its hopping between equivalent distortions, is left out.", "Spin–orbit coupling is left out.", "In r²SCAN, the added resistivity at 1e20 per cm³ changes by 1.2% without the finest mesh of wavevectors, by relaxation times.", "In the small supercell, one k-point leaves a force of up to 0.41 eV/Å in r²SCAN on the structure that was relaxed with several. So the defect feels its periodic images strongly there, and the other methods' differences from r²SCAN are less sure.", "The pure crystal's own force constants and scattering rates were calculated once beforehand, in 65 core-hours, which the runs below leave out."]}, "run_times": ["r²SCAN relaxation in VASP, 2 runs (65 to 217 atoms): 287 to 987 s each on 32 vCPUs (Intel Xeon).", "r²SCAN relaxation in VASP (65 atoms): 47 s on 16 vCPUs (AMD EPYC).", "r²SCAN force constants in VASP (65 atoms): 1,684 s on 16 vCPUs (AMD EPYC).", "the change in the force constants, and the supercell's stability, 4 runs: 1 to 2 s each on 4 vCPUs (AMD EPYC).", "r²SCAN force constants in VASP, 9 runs (217 atoms): 878 to 1,626 s each on 32 vCPUs (AMD EPYC, Intel Xeon).", "the T-matrix, and the Boltzmann equation in phono3py, 3 runs: 278 to 356 s each on 16 vCPUs (AMD EPYC, Intel Xeon).", "the scattering's phase shifts, for any resonances, 3 runs: 79 to 86 s each on 16 vCPUs (Intel Xeon).", "HSE06 relaxation in VASP (65 atoms): 553 s on 16 vCPUs (Intel Xeon).", "HSE06 single point, with the orbitals' phases, in VASP (65 atoms): 159 s on 16 vCPUs (Intel Xeon).", "HSE06 force constants in VASP, 2 runs (65 atoms): 1,854 to 3,608 s each on 16 vCPUs (AMD EPYC).", "PBEsol relaxation in VASP (65 atoms): 96 s on 16 vCPUs (AMD EPYC).", "PBEsol force constants in VASP (65 atoms): 1,110 s on 16 vCPUs (AMD EPYC)."]}